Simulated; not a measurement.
{"formula": "RuIr6Zn", "space_group": "P4/mmm", "property": "Bader charges", "method": {"name": "r²SCAN, with Bader's analysis of the density", "program": "our DFT code", "known_error": "In our tests on over 100 crystals, our DFT code's and VASP's mean charges of an element differed by 0.01 e in the median, and by about 0.3 e at most, in perchlorates, where our DFT code's match a calculation with all the electrons."}, "notes": ["Sites are numbered by element in the order of the structure's list, and are given only where an element's atoms differ by 0.05 e or more.", "A Bader charge is not an oxidation state: in a salt it's usually smaller, and in an alloy it also counts how the atoms share the space.", "Our own script averages the atoms' charges, and gives any maximum of the density on a bond between two like atoms of a non-metal or metalloid to those atoms.", "Electrons between the atoms, as in an electride, count as an atom's unless the density has a maximum there.", "The values leave out spin–orbit coupling."], "values": {"mean_charges_e": {"Ru": 0.45, "Ir": -0.19, "Zn": 0.71}, "charges_of_unlike_sites_e": {"Ir1": -0.12, "Ir2": -0.27, "Ir3": -0.19}, "mean_basin_volumes_Å3": {"Ru": 12.2, "Ir": 15.1, "Zn": 9.4}}, "structure": {"cell": {"a": 3.83, "c": 7.66}, "sites": [["Ru", "1a", 0, 0, 0], ["Ir", "1c", 0.5, 0.5, 0], ["Ir", "1d", 0.5, 0.5, 0.5], ["Ir", "4i", 0, 0.5, 0.2455], ["Zn", "1b", 0, 0, 0.5]], "relaxed_in": "r²SCAN", "starting_structure": "a calculated one from the Alexandria database"}, "ground_state": {"method": "r²SCAN", "program": "our DFT code", "energy_above_hull_meV_per_atom": 35, "magnetic_order": "none"}, "run_times": {"this_property": ["Our DFT code, r²SCAN single point with Bader charges (8 atoms, 810 k-points): 26 s on 4 vCPUs (AMD EPYC)."]}}